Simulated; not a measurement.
{"formula": "Mg4Zn3", "space_group": "P6/mmm", "property": "relaxed structure and formation energy", "method": {"name": "r²SCAN", "program": "dft", "known_error": "On alloys and other crystals with few anions or none in our tests, it missed measured formation enthalpies by 0.05 eV per atom and volumes by 1.5% on average. Its competing phases and elements may have used any of our builds. Put on one zero, their energies agreed within 0.13 meV per atom in nine of ten, but about one magnetic run in fifty ended in another state."}, "notes": ["A learned potential took the relaxation's first steps, and DFT finished it. No distortion of lower symmetry was looked for, except any that an order of spins or orbitals brings, so the crystal may be unstable against one.", "The hull is built from a list of measured and predicted phases of these elements, in the same method. Most of those were relaxed by a learned potential and then loosely by DFT, which in a few left the potential's cell as it was.", "The states at the Fermi level are averaged over about 0.1 eV.", "A label such as Mg1 counts that element's sites, in the structure's order.", "The formation energy is relative to hcp Mg and hcp Zn.", "Our list of phases has no other structure of this formula, so none was compared."], "values": {"formation_energy_eV_per_atom": -0.073, "energy_above_hull_meV_per_atom": 33, "cohesive_energy_eV_per_atom": 1.68, "band_gap_eV": 0.0, "states_at_fermi_level_per_eV_per_atom": 0.32, "unenhanced_sommerfeld_coefficient_mJ_per_K2_per_mol_of_atoms": 0.76, "density_g_per_cm3": 3.8, "volume_Å3_per_atom": 18.3, "magnetic_order": "none", "dimensions_of_bonding": 3, "is_polar": false, "nearest_neighbours_Å": {"Zn–Zn": 2.57, "Mg–Mg": 2.8}, "neighbours": {"Mg1": "9 Mg (3 at 2.96 and 6 at 3.28 Å) and 6 Zn at 3.17 Å", "Mg2": "8 Mg (1 at 2.80, 1 at 2.81 and 6 at 3.28 Å) and 6 Zn at 2.93 Å", "Zn": "4 Zn at 2.57 Å and 8 Mg (4 at 2.93 and 4 at 3.17 Å) [icosahedron]"}, "lowest_mixture_of_other_formulas": [{"formula": "MgZn2", "space_group": "P6_3/mmc", "share_of_atoms": 0.643, "formation_energy_eV_per_atom": -0.165, "structure_is_from": "the Materials Project"}, {"formula": "Mg", "share_of_atoms": 0.357}], "energy_above_that_mixture_meV_per_atom": 33}, "structure": {"cell": {"a": 5.134, "c": 5.612}, "sites": [["Mg", "2c", "1/3", "2/3", 0], ["Mg", "2e", 0, 0, 0.2497], ["Zn", "3g", 0.5, 0, 0.5]], "relaxed_in": "r²SCAN", "before_relaxation": {"source": "a calculated one from the Alexandria database", "space_group": "P6/mmm", "cell": {"a": 5.209, "c": 5.608}, "sites": [["Mg", "2c", "1/3", "2/3", 0], ["Mg", "2e", 0, 0, 0.2502], ["Zn", "3g", 0.5, 0, 0.5]]}}, "notes_on_the_results": {"notes": ["The relaxed crystal is itself among the listed phases, one from Alexandria.", "No lower state came from starting with parallel spins."]}, "run_times": {"relaxation_and_ground_state": ["The learned potential PET-MAD, first guess at the structure, which DFT may not use (7 atoms): 15 s on 4 vCPUs (AMD EPYC).", "r²SCAN single point, 4 runs (7 atoms): from 6 s (294 k-points, light settings) to 8 s (294 k-points, spin-polarised, light settings) on 4 vCPUs (AMD EPYC), summing to 29 s.", "r²SCAN relaxation (7 atoms, 448 k-points, 7 steps): 15 s on 4 vCPUs (AMD EPYC).", "r²SCAN relaxation (7 atoms, 900 k-points, 6 steps): 8 s on 16 vCPUs (AMD EPYC).", "r²SCAN single point with band energies (7 atoms, 448 k-points, bands at 167 k-points): 14 s on 4 vCPUs (AMD EPYC).", "Together these used 7.0 vCPU-minutes."]}}